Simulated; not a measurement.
{"material": "amorphous Ti₀.₉Sm₀.₁O₁.₉₅ on Si", "family": "amorphous insulators on silicon, germanium and other cubic channels", "design": {"channel": "Si", "host": "Ti", "guest": "Sm", "share": 0.1, "nitrogen": 0}, "what": "one periodic stack of amorphous Ti₀.₉Sm₀.₁O₁.₉₅ and Si(001), with two interfaces", "formula": "Sm4Ti35O92Si88", "method": "A stack is periodic, with two abrupt interfaces on Si(001), and has no native oxide, interlayer, hydrogen or fixed charge. The insulator has just enough extra anions to take the electrons of the faces' cut bonds. The insulator was melted and quenched between the faces by the learned potential PET-MAD, with every mass set to 25 u, under restraints that keep the channel whole, its back bonds free of anions, the anions apart and the film unpolarised. Then r²SCAN relaxed it for up to about eight steps at one k-point, with the channel's inner planes held, and lined up the two sides by the potentials at their atoms. The insulator's edges are medians over 6 cells of the glass alone, which PET-MAD quenched and r²SCAN relaxed. They are from PBE0 with 1/ε∞ of exact exchange, in one snapshot of PET-MAD's zero-point and 300 K vibrations. The channel's edges are HSE06's at r²SCAN's lattice, with the valence edge raised as spin–orbit coupling raises r²SCAN's. The code is our DFT code, but for the channel's lattice and spin–orbit shift and the glass's ε∞, which are VASP's.", "check_against_measurements": {"summary": "This method failed its check, against internal photoemission from one group on 12 channels and photoemission from seven groups on silicon. Between channels, a change in the insulator's conduction edge over the channel's valence edge was 0.68 eV off (root mean square), where 0.5 was allowed and predicting no change gives 0.70. A change of insulator was 0.69 eV off for electrons, against 0.64, and 0.87 for holes, against 0.92. Without silica, both were about twice as far off as predicting no change. Against internal photoemission, the conduction edges of insulators other than silica lay 0.5 eV too low on silicon, on average, and 0.5 eV too high on germanium. Barriers for holes were 0.7 eV too high on average, and Al₂O₃'s and HfO₂'s on silicon 0.9 to 2.3 eV too high. Nine of the alloy channels weren't compared, SiGe among them. The channel's gap, which the barrier for electrons subtracts, is unchecked, as are the density, the permittivity and the bonds.", "properties": {}}, "known_limit": "Where our DFT code holds a lanthanide's 4f shell in the core, it uses pslibrary's PAW files with an added f projector. That projector was set by agreement with VASP, so a repeat in VASP isn't wholly independent.", "caveats": ["The potential feels no long-range field, and it sets where the ions near the interface end up, and so the interface's dipole. Melting eight pairs again in r²SCAN moved their mean barriers by up to 0.7 eV, and the standard errors leave that out.", "A stack has a gap if r²SCAN gives it over 0.3 eV at its one k-point. The others are averaged in, and the mean is unsound if they are the majority.", "The learned potential treated Sm as Y. DFT has Sm with its 4f shell in the core, so the edges leave out any 4f levels.", "By our own rule, a cell is partly crystallised if its cations' strongest Bragg peak is over half a perfect crystal's. Glassy ones have 0.15 to 0.4 of it, and some lie between.", "The hybrid's gaps of these glasses can miss those of real films by about 2 eV either way. Silica's is 9.9 eV against a measured 8.9 (Afanas'ev and Stesmans, 2000)."], "against_photoemission": "This very pair wasn't compared. In the check's TiO₂ on Si, the barrier for holes is 1.13 eV above one group's measured value. This design may miss by another amount.", "this_stack": {"electron_barrier_ev": 0.158, "hole_barrier_ev": 3.477, "r2scan_gap_at_one_k_point_ev": 0.183}, "mean_of_all_stacks": {"electron_barrier_ev": 0.217, "hole_barrier_ev": 3.417, "percent_with_a_gap": 50.0}, "partly_crystallised": false, "strongest_bragg_peak_of_the_cations": 0.24, "mean_atom_of_the_channel_faces": {"bonds_to_insulator_anions": 2.0, "bonds_to_insulator_cations": 0.0, "bonds_along_the_face": 0.0, "share_with_under_four_bonds": 0.0}, "largest_force_left_ev_angstrom": 0.041, "quench_ps": 13.8, "structure_from_learned_potential": {"lattice_angstrom": [[10.88, 0.0, 0.0], [0.0, 10.88, 0.0], [0.0, 0.0, 31.17]], "sites_fractional": [["Si", 0.9757, 0.9828, 0.4346], ["Si", 0.2605, 0.2702, 0.4342], ["Si", 0.0257, 0.5293, 0.4387], ["Si", 0.2313, 0.7378, 0.4348], ["Si", 0.5301, 0.0389, 0.4373], ["Si", 0.7366, 0.25, 0.4404], ["Si", 0.47, 0.4768, 0.4392], ["Si", 0.7741, 0.7737, 0.4391], ["Si", 0.121, 0.3816, 0.3925], ["Si", 0.3759, 0.1281, 0.3933], ["Si", 0.1218, 0.8774, 0.3917], ["Si", 0.3753, 0.6268, 0.394], ["Si", 0.6231, 0.3808, 0.3949], ["Si", 0.8699, 0.1319, 0.3942], ["Si", 0.6279, 0.8809, 0.3961], ["Si", 0.8773, 0.6288, 0.3945], ["Si", 0.9988, 0.2515, 0.35], ["Si", 0.2516, 0.0007, 0.3498], ["Si", 0.999, 0.7505, 0.3486], ["Si", 0.2517, 0.5017, 0.349], ["Si", 0.5022, 0.2532, 0.3495], ["Si", 0.7499, 0.0028, 0.3497], ["Si", 0.5023, 0.7531, 0.3514], ["Si", 0.7508, 0.5028, 0.351], ["Si", 0.125, 0.125, 0.3054], ["Si", 0.375, 0.375, 0.3054], ["Si", 0.125, 0.625, 0.3054], ["Si", 0.375, 0.875, 0.3054], ["Si", 0.625, 0.125, 0.3054], ["Si", 0.875, 0.375, 0.3054], ["Si", 0.625, 0.625, 0.3054], ["Si", 0.875, 0.875, 0.3054], ["Si", 0.0, 0.0, 0.2618], ["Si", 0.25, 0.25, 0.2618], ["Si", 0.0, 0.5, 0.2618], ["Si", 0.25, 0.75, 0.2618], ["Si", 0.5, 0.0, 0.2618], ["Si", 0.75, 0.25, 0.2618], ["Si", 0.5, 0.5, 0.2618], ["Si", 0.75, 0.75, 0.2618], ["Si", 0.125, 0.375, 0.2181], ["Si", 0.375, 0.125, 0.2181], ["Si", 0.125, 0.875, 0.2181], ["Si", 0.375, 0.625, 0.2181], ["Si", 0.625, 0.375, 0.2181], ["Si", 0.875, 0.125, 0.2181], ["Si", 0.625, 0.875, 0.2181], ["Si", 0.875, 0.625, 0.2181], ["Si", 0.0, 0.25, 0.1745], ["Si", 0.25, 0.0, 0.1745], ["Si", 0.0, 0.75, 0.1745], ["Si", 0.25, 0.5, 0.1745], ["Si", 0.5, 0.25, 0.1745], ["Si", 0.75, 0.0, 0.1745], ["Si", 0.5, 0.75, 0.1745], ["Si", 0.75, 0.5, 0.1745], ["Si", 0.125, 0.125, 0.1309], ["Si", 0.375, 0.375, 0.1309], ["Si", 0.125, 0.625, 0.1309], ["Si", 0.375, 0.875, 0.1309], ["Si", 0.625, 0.125, 0.1309], ["Si", 0.875, 0.375, 0.1309], ["Si", 0.625, 0.625, 0.1309], ["Si", 0.875, 0.875, 0.1309], ["Si", 0.0022, 0.9991, 0.086], ["Si", 0.2507, 0.2479, 0.0859], ["Si", 0.9946, 0.5037, 0.0884], ["Si", 0.2536, 0.7459, 0.0874], ["Si", 0.4951, 0.0043, 0.0873], ["Si", 0.7566, 0.2413, 0.0878], ["Si", 0.5012, 0.4972, 0.0864], ["Si", 0.7493, 0.7487, 0.0866], ["Si", 0.1171, 0.3748, 0.0471], ["Si", 0.3724, 0.1238, 0.0395], ["Si", 0.1278, 0.8701, 0.0444], ["Si", 0.3761, 0.62, 0.0419], ["Si", 0.6233, 0.3594, 0.0467], ["Si", 0.8811, 0.1216, 0.0401], ["Si", 0.62, 0.8755, 0.046], ["Si", 0.8702, 0.6225, 0.0418], ["Si", 0.9854, 0.2746, 0.9978], ["Si", 0.2672, 0.9712, 0.9984], ["Si", 0.0214, 0.7286, 0.0009], ["Si", 0.2203, 0.514, 0.0035], ["Si", 0.525, 0.2245, 0.9968], ["Si", 0.7282, 0.0117, 0.0019], ["Si", 0.4796, 0.7718, 0.0012], ["Si", 0.7633, 0.4627, 0.0048], ["O", 0.1315, 0.6329, 0.4485], ["O", 0.1894, 0.9967, 0.864], ["O", 0.207, 0.2222, 0.4795], ["Ti", 0.1068, 0.1405, 0.5166], ["O", 0.9256, 0.6171, 0.6529], ["O", 0.6628, 0.528, 0.5509], ["O", 0.5702, 0.0871, 0.6568], ["O", 0.9736, 0.8528, 0.6047], ["Ti", 0.1238, 0.097, 0.9099], ["O", 0.533, 0.5648, 0.8811], ["O", 0.998, 0.7041, 0.8651], ["O", 0.7422, 0.8383, 0.5732], ["Ti", 0.7379, 0.2887, 0.855], ["O", 0.769, 0.9441, 0.9581], ["Ti", 0.4797, 0.8661, 0.7644], ["O", 0.977, 0.4822, 0.4831], ["O", 0.4095, 0.0128, 0.7427], ["O", 0.2456, 0.4389, 0.9597], ["O", 0.9414, 0.606, 0.7478], ["O", 0.6224, 0.1803, 0.8768], ["O", 0.4536, 0.7216, 0.7185], ["O", 0.0712, 0.1024, 0.794], ["O", 0.2899, 0.8015, 0.4759], ["O", 0.8658, 0.6294, 0.5596], ["O", 0.4316, 0.0319, 0.8904], ["Ti", 0.1554, 0.6021, 0.8599], ["O", 0.2487, 0.4501, 0.8723], ["Ti", 0.6778, 0.7065, 0.5406], ["O", 0.0833, 0.8275, 0.8014], ["O", 0.2727, 0.3584, 0.6407], ["O", 0.3111, 0.0071, 0.6487], ["Ti", 0.1523, 0.2898, 0.6725], ["O", 0.5286, 0.8355, 0.6361], ["O", 0.6695, 0.4944, 0.9655], ["O", 0.5016, 0.5058, 0.489], ["O", 0.8619, 0.1978, 0.8356], ["O", 0.0728, 0.1794, 0.6357], ["O", 0.2715, 0.2223, 0.914], ["Ti", 0.5846, 0.7551, 0.6824], ["Ti", 0.8332, 0.6286, 0.6991], ["O", 0.381, 0.5183, 0.5744], ["Ti", 0.391, 0.4711, 0.6385], ["O", 0.3674, 0.3693, 0.4451], ["O", 0.8523, 0.3373, 0.5987], ["Sm", 0.6255, 0.9752, 0.8631], ["O", 0.7882, 0.6598, 0.9151], ["O", 0.203, 0.0139, 0.9541], ["O", 0.7044, 0.2916, 0.6827], ["Ti", 0.7241, 0.1335, 0.6736], ["O", 0.696, 0.3735, 0.8062], ["Ti", 0.2862, 0.0436, 0.7079], ["O", 0.7374, 0.4989, 0.7263], ["O", 0.337, 0.9014, 0.8087], ["Ti", 0.4718, 0.9898, 0.6264], ["O", 0.1731, 0.3516, 0.791], ["Ti", 0.8838, 0.8856, 0.9197], ["O", 0.2732, 0.8227, 0.5838], ["O", 0.6275, 0.1164, 0.989], ["Ti", 0.5847, 0.1225, 0.5275], ["Ti", 0.9485, 0.2124, 0.5948], ["O", 0.1739, 0.9521, 0.7341], ["O", 0.8235, 0.0847, 0.6266], ["Ti", 0.955, 0.7136, 0.8044], ["O", 0.669, 0.6118, 0.663], ["Ti", 0.3949, 0.5766, 0.7545], ["O", 0.0304, 0.0465, 0.477], ["Ti", 0.8882, 0.5613, 0.8822], ["O", 0.6325, 0.1433, 0.4561], ["Sm", 0.8589, 0.4294, 0.5333], ["O", 0.5231, 0.7508, 0.5424], ["O", 0.0464, 0.502, 0.8985], ["Ti", 0.7436, 0.9128, 0.7483], ["Ti", 0.0936, 0.4768, 0.7548], ["O", 0.7847, 0.0563, 0.7224], ["Ti", 0.1677, 0.36, 0.915], ["O", 0.4706, 0.4799, 0.6949], ["O", 0.7784, 0.3104, 0.4843], ["O", 0.1257, 0.6246, 0.991], ["O", 0.4074, 0.2769, 0.846], ["O", 0.2356, 0.5561, 0.7381], ["Ti", 0.6322, 0.6092, 0.9267], ["O", 0.5494, 0.4158, 0.6226], ["O", 0.3179, 0.5764, 0.8163], ["Ti", 0.3221, 0.393, 0.8172], ["O", 0.4903, 0.0345, 0.5705], ["O", 0.4927, 0.7, 0.7934], ["Ti", 0.8064, 0.4687, 0.7799], ["O", 0.1161, 0.6192, 0.5865], ["O", 0.7909, 0.883, 0.8736], ["O", 0.2768, 0.7309, 0.876], ["O", 0.8315, 0.5875, 0.824], ["O", 0.4885, 0.27, 0.9493], ["O", 0.7317, 0.0763, 0.5452], ["Ti", 0.6239, 0.444, 0.6746], ["Sm", 0.3766, 0.8904, 0.5269], ["Ti", 0.52, 0.4498, 0.544], ["O", 0.0853, 0.5785, 0.808], ["O", 0.7207, 0.7211, 0.4839], ["O", 0.6155, 0.9305, 0.7935], ["O", 0.0597, 0.2462, 0.9536], ["Ti", 0.4392, 0.2009, 0.8967], ["O", 0.803, 0.4152, 0.887], ["Ti", 0.9646, 0.6827, 0.5997], ["O", 0.4349, 0.4269, 0.7744], ["Ti", 0.439, 0.6675, 0.8494], ["O", 0.2205, 0.0465, 0.5451], ["O", 0.0829, 0.2442, 0.8708], ["O", 0.9779, 0.7855, 0.9563], ["Ti", 0.0198, 0.2422, 0.8169], ["O", 0.4888, 0.013, 0.4873], ["O", 0.9453, 0.3755, 0.7818], ["O", 0.5493, 0.7204, 0.9587], ["O", 0.3189, 0.6247, 0.6438], ["Ti", 0.3304, 0.901, 0.8677], ["O", 0.3748, 0.8706, 0.9853], ["O", 0.8733, 0.3724, 0.9873], ["Ti", 0.835, 0.9713, 0.5804], ["O", 0.024, 0.2719, 0.5451], ["O", 0.2349, 0.2015, 0.7113], ["Sm", 0.1409, 0.9736, 0.6029], ["O", 0.5906, 0.8969, 0.7178], ["O", 0.0636, 0.3986, 0.7029], ["Ti", 0.164, 0.9611, 0.794], ["O", 0.7673, 0.7823, 0.7047], ["O", 0.9801, 0.0528, 0.5631], ["O", 0.4935, 0.8181, 0.869], ["O", 0.9784, 0.0224, 0.9124], ["O", 0.5428, 0.2813, 0.5384], ["O", 0.8484, 0.83, 0.783], ["Ti", 0.2754, 0.6555, 0.5901], ["O", 0.877, 0.8788, 0.4513]]}, "structure_after_r2scan": {"lattice_angstrom": [[10.88, 0.0, 0.0], [0.0, 10.88, 0.0], [0.0, 0.0, 31.17]], "sites_fractional": [["Si", 0.978, 0.9802, 0.4334], ["Si", 0.2636, 0.2656, 0.4333], ["Si", 0.0302, 0.5263, 0.4358], ["Si", 0.2334, 0.7352, 0.4321], ["Si", 0.5327, 0.0345, 0.4362], ["Si", 0.7388, 0.2444, 0.4379], ["Si", 0.471, 0.4724, 0.4368], ["Si", 0.7764, 0.7725, 0.4369], ["Si", 0.1235, 0.3767, 0.3919], ["Si", 0.3779, 0.1245, 0.3931], ["Si", 0.1235, 0.8767, 0.3911], ["Si", 0.3777, 0.6243, 0.3929], ["Si", 0.6245, 0.3777, 0.3942], ["Si", 0.8731, 0.1291, 0.3934], ["Si", 0.6285, 0.8781, 0.3953], ["Si", 0.8781, 0.6261, 0.394], ["Si", 0.9995, 0.2506, 0.3492], ["Si", 0.2516, 0.0004, 0.3491], ["Si", 0.999, 0.7501, 0.3482], ["Si", 0.2518, 0.4998, 0.3485], ["Si", 0.5019, 0.2517, 0.349], ["Si", 0.7504, 0.002, 0.3492], ["Si", 0.5024, 0.7519, 0.3504], ["Si", 0.7507, 0.5019, 0.3502], ["Si", 0.125, 0.125, 0.3054], ["Si", 0.375, 0.375, 0.3054], ["Si", 0.125, 0.625, 0.3054], ["Si", 0.375, 0.875, 0.3054], ["Si", 0.625, 0.125, 0.3054], ["Si", 0.875, 0.375, 0.3054], ["Si", 0.625, 0.625, 0.3054], ["Si", 0.875, 0.875, 0.3054], ["Si", 0.0, 0.0, 0.2618], ["Si", 0.25, 0.25, 0.2618], ["Si", 0.0, 0.5, 0.2618], ["Si", 0.25, 0.75, 0.2618], ["Si", 0.5, 0.0, 0.2618], ["Si", 0.75, 0.25, 0.2618], ["Si", 0.5, 0.5, 0.2618], ["Si", 0.75, 0.75, 0.2618], ["Si", 0.125, 0.375, 0.2181], ["Si", 0.375, 0.125, 0.2181], ["Si", 0.125, 0.875, 0.2181], ["Si", 0.375, 0.625, 0.2181], ["Si", 0.625, 0.375, 0.2181], ["Si", 0.875, 0.125, 0.2181], ["Si", 0.625, 0.875, 0.2181], ["Si", 0.875, 0.625, 0.2181], ["Si", 0.0, 0.25, 0.1745], ["Si", 0.25, 0.0, 0.1745], ["Si", 0.0, 0.75, 0.1745], ["Si", 0.25, 0.5, 0.1745], ["Si", 0.5, 0.25, 0.1745], ["Si", 0.75, 0.0, 0.1745], ["Si", 0.5, 0.75, 0.1745], ["Si", 0.75, 0.5, 0.1745], ["Si", 0.125, 0.125, 0.1309], ["Si", 0.375, 0.375, 0.1309], ["Si", 0.125, 0.625, 0.1309], ["Si", 0.375, 0.875, 0.1309], ["Si", 0.625, 0.125, 0.1309], ["Si", 0.875, 0.375, 0.1309], ["Si", 0.625, 0.625, 0.1309], ["Si", 0.875, 0.875, 0.1309], ["Si", 0.0002, 0.0008, 0.0857], ["Si", 0.2495, 0.2496, 0.0865], ["Si", 0.994, 0.5043, 0.0887], ["Si", 0.2535, 0.7472, 0.0875], ["Si", 0.4964, 0.0045, 0.0872], ["Si", 0.7558, 0.2418, 0.0872], ["Si", 0.5006, 0.499, 0.0867], ["Si", 0.7485, 0.7507, 0.0865], ["Si", 0.1179, 0.3777, 0.0471], ["Si", 0.3726, 0.1272, 0.0405], ["Si", 0.1279, 0.8729, 0.0448], ["Si", 0.3778, 0.623, 0.0413], ["Si", 0.6244, 0.3644, 0.0467], ["Si", 0.8791, 0.122, 0.0379], ["Si", 0.6221, 0.8786, 0.0444], ["Si", 0.8704, 0.6249, 0.0422], ["Si", 0.9831, 0.2809, 0.9988], ["Si", 0.2691, 0.9747, 0.0001], ["Si", 0.0216, 0.7311, 0.0025], ["Si", 0.2193, 0.5205, 0.0044], ["Si", 0.5229, 0.2312, 0.9988], ["Si", 0.7218, 0.0176, 0.9984], ["Si", 0.4793, 0.777, 0.0009], ["Si", 0.7643, 0.4677, 0.0048], ["O", 0.1325, 0.6323, 0.4459], ["O", 0.181, 0.0054, 0.8674], ["O", 0.2151, 0.2109, 0.4789], ["Ti", 0.1187, 0.1266, 0.5163], ["O", 0.9392, 0.608, 0.653], ["O", 0.6783, 0.5157, 0.5447], ["O", 0.5805, 0.0823, 0.6589], ["O", 0.9815, 0.8394, 0.6032], ["Ti", 0.1222, 0.1106, 0.9145], ["O", 0.5356, 0.5912, 0.8786], ["O", 0.0063, 0.7096, 0.8646], ["O", 0.7485, 0.8322, 0.571], ["Ti", 0.7369, 0.3021, 0.8565], ["O", 0.7497, 0.9568, 0.9502], ["Ti", 0.4972, 0.907, 0.7842], ["O", 0.9896, 0.4752, 0.481], ["O", 0.4456, 0.0297, 0.7463], ["O", 0.2466, 0.4473, 0.9597], ["O", 0.9536, 0.6039, 0.7478], ["O", 0.6209, 0.2014, 0.8812], ["O", 0.4749, 0.6556, 0.7111], ["O", 0.0626, 0.1016, 0.7946], ["O", 0.2931, 0.7955, 0.474], ["O", 0.8719, 0.6237, 0.5598], ["O", 0.4316, 0.0476, 0.8987], ["Ti", 0.1595, 0.6098, 0.8607], ["O", 0.2466, 0.4565, 0.8728], ["Ti", 0.6904, 0.6944, 0.539], ["O", 0.1033, 0.8195, 0.7994], ["O", 0.2866, 0.329, 0.6349], ["O", 0.3317, 0.9999, 0.6523], ["Ti", 0.17, 0.2788, 0.6723], ["O", 0.5427, 0.8304, 0.6425], ["O", 0.6723, 0.5048, 0.9649], ["O", 0.5084, 0.5018, 0.4865], ["O", 0.8585, 0.205, 0.8388], ["O", 0.0838, 0.1661, 0.639], ["O", 0.269, 0.2336, 0.9141], ["Ti", 0.598, 0.7368, 0.6867], ["Ti", 0.8434, 0.6229, 0.6983], ["O", 0.3874, 0.5015, 0.5709], ["Ti", 0.4082, 0.441, 0.6339], ["O", 0.3659, 0.3688, 0.445], ["O", 0.8648, 0.3209, 0.5996], ["Sm", 0.6465, 0.9936, 0.8774], ["O", 0.7858, 0.6757, 0.9126], ["O", 0.2069, 0.0227, 0.9554], ["O", 0.733, 0.2824, 0.6783], ["Ti", 0.7381, 0.1223, 0.6722], ["O", 0.6971, 0.3812, 0.8066], ["Ti", 0.319, 0.0473, 0.7112], ["O", 0.7549, 0.4906, 0.725], ["O", 0.3356, 0.9501, 0.8137], ["Ti", 0.4884, 0.9809, 0.6277], ["O", 0.1802, 0.3529, 0.791], ["Ti", 0.8901, 0.8959, 0.9213], ["O", 0.2869, 0.8, 0.5878], ["O", 0.6219, 0.1233, 0.9853], ["Ti", 0.593, 0.1135, 0.5259], ["Ti", 0.9653, 0.2005, 0.5955], ["O", 0.2041, 0.9606, 0.7381], ["O", 0.8336, 0.0694, 0.626], ["Ti", 0.9686, 0.7127, 0.8031], ["O", 0.684, 0.6009, 0.6618], ["Ti", 0.385, 0.597, 0.7573], ["O", 0.0338, 0.0398, 0.4769], ["Ti", 0.89, 0.5743, 0.8824], ["O", 0.6351, 0.1385, 0.4547], ["Sm", 0.8725, 0.4161, 0.5319], ["O", 0.5334, 0.7267, 0.5443], ["O", 0.0462, 0.5103, 0.9003], ["Ti", 0.7472, 0.9066, 0.7517], ["Ti", 0.0983, 0.4749, 0.754], ["O", 0.7872, 0.0411, 0.7208], ["Ti", 0.1617, 0.3741, 0.9168], ["O", 0.4944, 0.4204, 0.6858], ["O", 0.786, 0.3009, 0.4819], ["O", 0.1248, 0.6288, 0.9892], ["O", 0.4122, 0.2917, 0.8475], ["O", 0.2266, 0.5728, 0.7395], ["Ti", 0.6336, 0.6196, 0.9265], ["O", 0.5717, 0.4107, 0.6124], ["O", 0.3174, 0.5898, 0.8206], ["Ti", 0.324, 0.4028, 0.8185], ["O", 0.5046, 0.0238, 0.5713], ["O", 0.4634, 0.7325, 0.7905], ["Ti", 0.8127, 0.4692, 0.7798], ["O", 0.1229, 0.5991, 0.5851], ["O", 0.8201, 0.894, 0.8712], ["O", 0.2861, 0.7526, 0.8778], ["O", 0.8401, 0.5919, 0.8234], ["O", 0.4824, 0.2881, 0.9524], ["O", 0.7426, 0.0706, 0.5431], ["Ti", 0.6456, 0.4268, 0.6656], ["Sm", 0.3879, 0.8717, 0.5273], ["Ti", 0.532, 0.4421, 0.5406], ["O", 0.0885, 0.5703, 0.8109], ["O", 0.7245, 0.7186, 0.4822], ["O", 0.6461, 0.967, 0.801], ["O", 0.0596, 0.2551, 0.9539], ["Ti", 0.4358, 0.2192, 0.9007], ["O", 0.8024, 0.43, 0.8872], ["Ti", 0.9753, 0.6713, 0.5991], ["O", 0.4309, 0.4476, 0.7739], ["Ti", 0.4337, 0.6926, 0.8498], ["O", 0.2294, 0.0285, 0.5453], ["O", 0.0821, 0.252, 0.8712], ["O", 0.9726, 0.7908, 0.9584], ["Ti", 0.0175, 0.2435, 0.8186], ["O", 0.497, 0.0044, 0.4869], ["O", 0.9493, 0.3729, 0.7815], ["O", 0.5487, 0.734, 0.9562], ["O", 0.3272, 0.5872, 0.6436], ["Ti", 0.3292, 0.9287, 0.8735], ["O", 0.374, 0.8745, 0.9841], ["O", 0.8727, 0.3778, 0.9855], ["Ti", 0.842, 0.9633, 0.578], ["O", 0.0441, 0.26, 0.547], ["O", 0.2589, 0.2014, 0.7122], ["Sm", 0.1536, 0.9595, 0.6062], ["O", 0.589, 0.8513, 0.7354], ["O", 0.0838, 0.3917, 0.7026], ["Ti", 0.1653, 0.9679, 0.7962], ["O", 0.7749, 0.7757, 0.7051], ["O", 0.9903, 0.0437, 0.5631], ["O", 0.4975, 0.8521, 0.8586], ["O", 0.9758, 0.0388, 0.9197], ["O", 0.5498, 0.2721, 0.5345], ["O", 0.8616, 0.8272, 0.7826], ["Ti", 0.2835, 0.6318, 0.5908], ["O", 0.878, 0.8776, 0.4501]]}, "definitions": "The barrier for holes is the channel's valence edge less the insulator's, and that for electrons is the insulator's conduction edge less the channel's. By our own rule, the glass's valence edge passes over one filled level for every 20 anions, which in oxides usually puts it 0.2 to 0.7 eV under the highest, and with nitrogen can put it further. Its conduction edge passes over up to as many empty levels that are spread over fewer than ten atoms.", "run_times": ["r²SCAN and HSE06 on the channel's crystal in our DFT code (8 atoms): 26 s on 16 vCPUs (Intel Xeon).", "melt, quench and vibrations of the glass with PET-MAD, 6 runs (103 atoms): 820 to 1,685 s each on 4 vCPUs (AMD EPYC, Intel Xeon).", "r²SCAN relaxation of the glass in our DFT code, 6 runs (103 atoms): 212 to 670 s each on 16 vCPUs (AMD EPYC, Intel Xeon).", "levels of the glass in our DFT code, once with HSE06 and twice with dielectric-dependent PBE0, 6 runs (103 atoms): 325 to 711 s each on 16 vCPUs (AMD EPYC, Intel Xeon).", "melt and quench of the insulator on the channel with PET-MAD, 10 runs (219 atoms): 432 to 1,311 s each on 16 vCPUs (AMD EPYC, Intel Xeon).", "r²SCAN relaxation of the stack in our DFT code, 10 runs (219 atoms): 181 to 573 s each on 16 vCPUs (Intel Xeon)."]}